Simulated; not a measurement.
{"formula": "Na2S2O7", "space_group": "P-1", "property": "Seebeck coefficient against doping and temperature", "of": {"carriers": "holes"}, "method": {"name": "Boltzmann equation at a constant relaxation time, on r²SCAN's bands with spin–orbit coupling", "program": "The DFT code and BoltzTraP2 26.3.1", "known_error": "In our only tests with gaps over 1 eV in r²SCAN, on three oxides and TiCoSb, whose gaps reach 2.2 eV, it fell short of all 14 measured coefficients, typically by a third."}, "notes": ["BoltzTraP2 interpolated the bands from 156 k-points that symmetry leaves distinct, and misses further points near the edges by about 1 meV.", "Each mass is that of one parabolic band with as many holes and the same conductivity or Seebeck coefficient.", "The values without an axis are for grains of all orientations side by side. In so low a symmetry the axes are the conductivity's principal ones, which are found anew at each doping and temperature.", "While one sign of carrier conducts, the coefficient depends on how the relaxation time changes with energy, and not on its length. The second set of values has scattering in proportion to the density of states, which in doped crystals missed measurements by more, nearly always falling short, and sometimes had the wrong sign.", "Doping only moves the Fermi level in the static crystal's bands, which is crude at 10²¹ per cm³. Phonon drag and polarons are left out, and whether the crystal can be so doped or so heated isn't calculated.", "The remaining notes are on the crystal's structure and ground state.", "The gap in r²SCAN is typically 20 to 30% too narrow, by our tests."], "caution": "Some of these results are doubtful; see the notes after them.", "values": {"net_doping_per_cm3": [1e+18, 1e+19, 1e+20, 1e+21], "seebeck_coefficient_microvolt_per_K": {"300 K": [722, 524, 326, 132], "600 K": [778, 580, 381, 182], "900 K": [808, 610, 412, 212]}, "seebeck_coefficient_with_scattering_by_density_of_states_microvolt_per_K": {"300 K": [670, 472, 275, 87], "600 K": [744, 545, 347, 149], "900 K": [782, 584, 385, 186]}, "seebeck_coefficient_by_axis_microvolt_per_K": {"best conducting": {"300 K": [718, 519, 321, 128], "600 K": [772, 574, 375, 176], "900 K": [803, 604, 406, 206]}, "second": {"300 K": [732, 534, 336, 144], "600 K": [789, 590, 392, 193], "900 K": [815, 617, 418, 218]}, "third": {"300 K": [719, 521, 323, 126], "600 K": [774, 576, 377, 178], "900 K": [808, 610, 412, 213]}}, "conductivity_over_relaxation_time_1e18_per_ohm_m_s": {"300 K": [0.0028, 0.028, 0.28, 2.3], "600 K": [0.0015, 0.015, 0.15, 1.3], "900 K": [0.00097, 0.0097, 0.096, 0.87]}, "conductivity_over_relaxation_time_by_axis_1e18_per_ohm_m_s": {"best conducting": {"300 K": [0.0038, 0.038, 0.37, 3.0], "600 K": [0.0019, 0.019, 0.19, 1.7], "900 K": [0.0012, 0.012, 0.12, 1.1]}, "second": {"300 K": [0.0025, 0.025, 0.25, 2.1], "600 K": [0.0015, 0.015, 0.14, 1.3], "900 K": [0.00098, 0.0098, 0.097, 0.89]}, "third": {"300 K": [0.0022, 0.022, 0.22, 1.8], "600 K": [0.0011, 0.011, 0.11, 0.97], "900 K": [0.00072, 0.0072, 0.071, 0.64]}}, "fermi_level_below_the_valence_band_top_eV": {"300 K": [-0.16, -0.1, -0.04, 0.03], "600 K": [-0.39, -0.27, -0.15, -0.02], "900 K": [-0.63, -0.45, -0.27, -0.08]}, "conductivity_mass_in_electron_masses": {"300 K": [10, 10, 10, 12], "600 K": [19, 19, 19, 22], "900 K": [29, 29, 29, 32]}, "seebeck_mass_in_electron_masses": {"300 K": [5.9, 5.9, 5.8, 5.1], "600 K": [4.5, 4.5, 4.5, 4.1], "900 K": [3.8, 3.8, 3.8, 3.5]}, "highest_power_factor_over_relaxation_time_1e10_W_per_m_K2_s": {"300 K": 4.6, "600 K": 4.4, "900 K": 3.9}, "doping_at_that_power_factor_per_cm3": {"300 K": 5e+20, "600 K": 8e+20, "900 K": 1e+21}, "seebeck_coefficient_at_that_power_factor_microvolt_per_K": {"300 K": 186, "600 K": 199, "900 K": 212}, "gap_of_these_bands_eV": 6.16}, "structure": {"cell": {"a": 6.751, "b": 6.818, "c": 6.861, "alpha": 83.57, "beta": 62.97, "gamma": 83.66}, "sites": [["Na", "2i", 0.1184, 0.1655, 0.255], ["Na", "2i", 0.2712, 0.3616, 0.6749], ["S", "2i", 0.2336, 0.6596, 0.2501], ["S", "2i", 0.3581, 0.8587, 0.8134], ["O", "2i", 0.0845, 0.8291, 0.35], ["O", "2i", 0.1161, 0.5101, 0.2172], ["O", "2i", 0.2061, 0.74, 0.7912], ["O", "2i", 0.2645, 0.0526, 0.8917], ["O", "2i", 0.3777, 0.5842, 0.3492], ["O", "2i", 0.4159, 0.739, 0.0096], ["O", "2i", 0.4183, 0.1437, 0.3639]], "relaxed_in": "r²SCAN", "starting_structure": "a measured one from the Crystallography Open Database"}, "ground_state": {"method": "r²SCAN", "program": "dft", "energy_above_hull_meV_per_atom": 0, "magnetic_order": "none"}, "notes_on_the_results": {"notes": ["The holes are so heavy that they may hop rather than move in bands, which the calculation assumes.", "The bands have a gap of 6.16 eV, against a gap of 6.15 eV without spin–orbit coupling.", "Within 0.3 eV of their top, the valence bands have maxima at the zone-boundary point k = (0.5, 0.5, 0) (one valley) and at the zone-boundary point k = (0, 0, 0.5) (one valley, 0.29 eV lower). Here k is in the reciprocal axes of the conventional cell. Valleys with a barrier of under 15 meV between them count as one.", "The highest power factor is sought among the dopings of 10¹⁷ to 10²¹ per cm³ that give the coefficient the carriers' own sign, and leave the Fermi level within 0.5 eV of the gap. At 900 K it is still rising at one of those limits."]}, "run_times": {"this_property": ["r²SCAN+SOC single point with band energies, 3 runs (22 atoms, 36 k-points): from 13 s (bands at 7 k-points) to 46 s (bands at 103 k-points) on 16 vCPUs (AMD EPYC), summing to 96 s.", "BoltzTraP2, band interpolation and Boltzmann transport (22 atoms, 11 bands, 156 irreducible k-points): 7 s on 4 vCPUs (Intel Xeon).", "BoltzTraP2, band interpolation and search for valleys (22 atoms, 11 bands, 156 irreducible k-points): 3 s on 4 vCPUs (Intel Xeon).", "Together these used 26 vCPU-minutes."]}}